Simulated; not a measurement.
{"formula": "Ti4Fe3Pd", "space_group": "P4/mmm", "property": "orbital make-up of the electronic states", "method": {"name": "r²SCAN, with Löwdin's projections of the states", "program": "our DFT code", "known_error": "In our tests on 61 crystals, our DFT code and VASP agreed within 0.05 eV on a centre and 1 point on a share nine times in ten, but another choice of orbitals often changes a share by 10 to 60% of itself, and typically moves a centre by 0.1 eV, or by 0.3 for an early metal's d and 0.7 for a metal's p."}, "notes": ["Our DFT code projects the states on free atoms' orbitals, made orthogonal by Löwdin's method, and our own script averages over energy, so counts and shares are approximate.", "A shell's centre is the mean energy of the middle 80% of its filled states, over all its element's atoms, and its marks are the means around their 10% and 90% points. Its count includes its share of the bonds, so a formally empty shell has one too.", "Energies are from the Fermi level, and states are counted down to −12 eV, or −17 for Ti 3d. A shell may have gaps between its marks, so its centre is a mean and needn't be a level. Weight in a distant band can pull a mark far out, and the centre too.", "Densities of states are of both spins, and are converged to about 5%, except beside narrow peaks and in dips. Those at the Fermi level are averaged over about 0.1 eV, so beside a steep edge they take in its tail.", "The rest of the states lies in shells that aren't named, such as most elements' outer s, or in no orbital, as between the atoms. Most metals' empty p shells aren't projected on, so their neighbours' counts and shares take in part of that weight.", "The remaining notes are on the crystal's structure and ground state.", "r²SCAN puts the magnetic metals Cr, Fe and Co too low in energy beside many of their compounds, so one that has been made can seem unstable, most of all where that element is among its competing phases.", "r²SCAN can give a metal moments that are too large, or that the real one lacks, and can choose the wrong order."], "values": {"filled_shells": {"Ti 3d": {"electrons_per_atom": 2.9, "centre_eV": -2.08, "lower_mark_eV": -4.3, "upper_mark_eV": -0.6}, "Fe 3d": {"electrons_per_atom": 6.9, "centre_eV": -2.06, "lower_mark_eV": -3.5, "upper_mark_eV": -0.7}, "Pd 4d": {"electrons_per_atom": 9.1, "centre_eV": -4.43, "lower_mark_eV": -5.0, "upper_mark_eV": -2.7}}, "states_at_the_fermi_level_per_eV_per_atom": 0.65, "mean_states_per_eV_per_atom_in_ranges_from_the_fermi_level": {"−1.5 to 0 eV": 1.01, "−0.3 to 0 eV": 0.69, "0 to 0.3 eV": 0.72, "0 to 1.5 eV": 1.01}, "shares_at_the_fermi_level_percent": {"Ti 3d": 46, "Fe 3d": 27, "Pd 4d": 6, "the rest": 21}, "states_at_the_fermi_level_per_eV_per_atom_of_its_element": {"Ti 3d": 0.59, "Fe 3d": 0.47, "Pd 4d": 0.32}}, "structure": {"cell": {"a": 4.29, "c": 6.108}, "sites": [["Ti", "4i", 0, 0.5, 0.2385], ["Fe", "1a", 0, 0, 0], ["Fe", "1b", 0, 0, 0.5], ["Fe", "1c", 0.5, 0.5, 0], ["Pd", "1d", 0.5, 0.5, 0.5]], "relaxed_in": "r²SCAN", "starting_structure": "a calculated one from the Alexandria database"}, "ground_state": {"method": "r²SCAN", "program": "our DFT code", "energy_above_hull_meV_per_atom": 27, "magnetic_order": "ferrimagnetic"}, "notes_on_the_results": {"notes": ["Within 1.5 eV of the Fermi level the density of states, per eV and atom and averaged over about 0.1 eV, is highest (1.52) at +1.25 eV. Within 1.5 eV of the Fermi level it is lowest (0.63) at −0.05 eV."]}, "run_times": {"this_property": ["Our DFT code, r²SCAN single point with density of states (8 atoms, 384 k-points, 2,475-point k-mesh for the density of states, spin-polarised): 20 s on 16 vCPUs (AMD EPYC)."]}}